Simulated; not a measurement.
{"formula": "Zn3P2S8", "space_group": "P-4n2", "property": "phonon spectrum", "method": {"name": "harmonic phonons by finite displacements in r²SCAN", "program": "The DFT code for the forces and phonopy 4.13 for the interpolation, with our own scripts for the force constants and sums", "known_error": "In our tests of r²SCAN on insulators without moments, the highest optical frequency at Γ, without any longitudinal shift, was typically 1.3% from the measured one (91 crystals) and the entropy at 298 K 1.2% (62), with nine in ten within about 6 and 4%, but one soft polar mode was 30% too low."}, "notes": ["The force constants are from frozen waves at 6 distinct wavevectors, on a superlattice that is at least 15 Å across.", "The LO–TO splitting is from Born charges and ε∞ found by perturbation theory with r²SCAN.", "The optical frequencies at Γ are without the shift of the longitudinal modes.", "The sums over the modes are given whether or not the crystal survives to each temperature, and leave out anharmonicity and thermal expansion.", "An instability between the calculated wavevectors could be missed, as could a weak one to a uniform strain.", "The Debye temperature is that of a Debye spectrum with the same mean frequency, and can lie far from the usual one, which rests on the sound waves.", "The dispersion's lines are in the reciprocal axes of the conventional cell, and run from Γ up to the wave that doubles the primitive cell. A point with * is interpolated, which is least sure for the lowest branches, and can make a real mode imaginary. At ζ = 0 the longitudinal modes have their shift for that direction.", "The remaining notes are on the crystal's structure and ground state.", "The gap in r²SCAN is typically 20 to 30% too narrow, by our tests."], "values": {"has_imaginary_modes": false, "highest_frequency_cm-1": 629, "optical_frequencies_at_gamma_cm-1": [70, 70, 72, 77, 86, 86, 90, 91, 93, 93, 98, 98, 98, 102, 102, 103, 103, 104, 107, 118, 122, 130, 130, 132, 133, 141, 141, 199, 199, 200, 207, 213, 221, 224, 232, 238, 238, 240, 240, 240, 263, 263, 263, 274, 276, 281, 281, 309, 316, 325, 325, 336, 336, 340, 342, 342, 348, 350, 350, 410, 414, 414, 414, 467, 478, 478, 494, 539, 539, 547, 554, 608, 608, 610, 621], "highest_longitudinal_frequency_at_gamma_cm-1": 629, "frequencies_at_zone_boundary_cm-1": {"R": [48, 48, 59, 59, 66, 66, 76, 76, 88, 88, 93, 93, 96, 96, 99, 99, 102, 102, 106, 106, 109, 109, 122, 122, 129, 129, 134, 134, 136, 136, 194, 194, 207, 207, 226, 226, 228, 228, 234, 234, 235, 235, 255, 255, 257, 257, 272, 272, 287, 287, 309, 309, 327, 327, 332, 332, 342, 342, 347, 347, 354, 354, 412, 412, 413, 413, 472, 472, 489, 489, 544, 544, 551, 551, 606, 606, 620, 620], "X": [51, 51, 64, 64, 76, 76, 78, 78, 87, 87, 91, 91, 96, 96, 97, 97, 101, 101, 104, 104, 111, 111, 118, 118, 127, 127, 131, 131, 138, 138, 197, 197, 204, 204, 224, 224, 229, 229, 232, 232, 237, 237, 251, 251, 262, 262, 273, 273, 287, 287, 309, 309, 328, 328, 332, 332, 342, 342, 349, 349, 354, 354, 411, 411, 414, 414, 470, 470, 488, 488, 541, 541, 556, 556, 610, 610, 614, 614], "A": [53, 58, 59, 59, 71, 76, 78, 82, 82, 85, 87, 90, 91, 91, 101, 101, 103, 105, 110, 115, 115, 116, 122, 122, 125, 127, 134, 134, 136, 141, 188, 200, 200, 205, 222, 222, 224, 224, 228, 228, 243, 245, 250, 253, 253, 258, 280, 280, 281, 285, 305, 305, 313, 331, 335, 335, 340, 345, 350, 350, 353, 360, 412, 412, 413, 415, 466, 475, 475, 493, 534, 544, 556, 556, 605, 612, 612, 617], "Z": [54, 54, 59, 59, 74, 74, 78, 78, 84, 84, 92, 92, 97, 97, 98, 98, 101, 101, 102, 102, 103, 103, 114, 114, 128, 128, 133, 133, 140, 140, 201, 201, 201, 201, 224, 224, 234, 234, 237, 237, 238, 238, 254, 254, 263, 263, 275, 275, 281, 281, 313, 313, 325, 325, 336, 336, 341, 341, 345, 345, 350, 350, 411, 411, 414, 414, 478, 478, 495, 495, 538, 538, 550, 550, 607, 607, 620, 620], "M": [63, 63, 72, 72, 73, 73, 79, 79, 82, 82, 91, 91, 92, 92, 95, 95, 98, 98, 110, 110, 113, 113, 123, 123, 125, 125, 131, 131, 137, 137, 198, 198, 203, 203, 225, 225, 225, 225, 225, 225, 242, 242, 253, 253, 256, 256, 281, 281, 283, 283, 306, 306, 322, 322, 333, 333, 342, 342, 351, 351, 358, 358, 412, 412, 413, 413, 474, 474, 481, 481, 538, 538, 560, 560, 610, 610, 614, 614]}, "dispersion_cm-1": {"(ζ, 0, 0)": {"ζ = 0": [0, 0, 0, 71, 71, 72, 77, 86, 87, 90, 91, 93, 95, 97, 98, 101, 102, 102, 103, 104, 106, 107, 118, 122, 130, 131, 132, 133, 141, 141, 199, 199, 200, 207, 213, 221, 224, 232, 237, 240, 240, 240, 242, 263, 263, 263, 274, 276, 281, 284, 309, 316, 325, 331, 336, 339, 340, 342, 342, 348, 349, 354, 410, 414, 414, 414, 467, 477, 484, 494, 539, 547, 554, 556, 608, 610, 614, 621], "ζ = 1/4*": [28, 35, 45, 65, 73, 74, 82, 85, 85, 87, 91, 92, 96, 96, 96, 100, 100, 102, 102, 106, 107, 109, 118, 122, 124, 131, 132, 135, 137, 140, 197, 198, 201, 206, 216, 223, 225, 233, 235, 236, 238, 241, 243, 259, 263, 263, 273, 275, 284, 286, 309, 313, 326, 330, 334, 335, 341, 342, 346, 348, 352, 354, 410, 413, 414, 414, 467, 475, 485, 492, 539, 545, 555, 556, 609, 611, 613, 618], "ζ = 1/2": [51, 51, 64, 64, 76, 76, 78, 78, 87, 87, 91, 91, 96, 96, 97, 97, 101, 101, 104, 104, 111, 111, 118, 118, 127, 127, 131, 131, 138, 138, 197, 197, 204, 204, 224, 224, 229, 229, 232, 232, 237, 237, 251, 251, 262, 262, 273, 273, 287, 287, 309, 309, 328, 328, 332, 332, 342, 342, 349, 349, 354, 354, 411, 411, 414, 414, 470, 470, 488, 488, 541, 541, 556, 556, 610, 610, 614, 614]}, "(ζ, ζ, 0)": {"ζ = 0": [0, 0, 0, 71, 71, 72, 77, 86, 87, 90, 91, 93, 95, 97, 98, 101, 102, 102, 103, 104, 106, 107, 118, 122, 130, 131, 132, 133, 141, 141, 199, 199, 200, 207, 213, 221, 224, 232, 237, 240, 240, 240, 242, 263, 263, 263, 274, 276, 281, 284, 309, 316, 325, 331, 336, 339, 340, 342, 342, 348, 349, 354, 410, 414, 414, 414, 467, 477, 484, 494, 539, 547, 554, 556, 608, 610, 614, 621], "ζ = 1/4*": [38, 46, 61, 68, 71, 75, 81, 83, 85, 87, 89, 90, 92, 94, 94, 100, 102, 104, 105, 107, 108, 112, 119, 121, 125, 126, 131, 136, 138, 138, 198, 198, 201, 206, 219, 224, 224, 232, 233, 234, 236, 240, 246, 258, 260, 261, 272, 278, 283, 287, 308, 311, 324, 327, 333, 338, 339, 342, 348, 350, 354, 356, 410, 413, 413, 414, 468, 476, 483, 490, 538, 542, 556, 559, 608, 610, 614, 617], "ζ = 1/2": [63, 63, 72, 72, 73, 73, 79, 79, 82, 82, 91, 91, 92, 92, 95, 95, 98, 98, 110, 110, 113, 113, 123, 123, 125, 125, 131, 131, 137, 137, 198, 198, 203, 203, 225, 225, 225, 225, 225, 225, 242, 242, 253, 253, 256, 256, 281, 281, 283, 283, 306, 306, 322, 322, 333, 333, 342, 342, 351, 351, 358, 358, 412, 412, 413, 413, 474, 474, 481, 481, 538, 538, 560, 560, 610, 610, 614, 614]}, "(0, 0, ζ)": {"ζ = 0": [0, 0, 0, 70, 70, 72, 77, 86, 86, 91, 93, 93, 97, 97, 98, 98, 102, 102, 103, 103, 104, 107, 118, 122, 130, 130, 132, 133, 141, 141, 199, 199, 199, 207, 213, 224, 232, 237, 237, 240, 240, 240, 244, 263, 263, 263, 274, 277, 281, 281, 309, 316, 325, 325, 336, 336, 340, 342, 343, 348, 349, 349, 410, 414, 414, 414, 477, 477, 494, 495, 539, 539, 547, 554, 608, 608, 610, 629], "ζ = 1/4*": [30, 30, 40, 69, 69, 76, 81, 81, 82, 90, 94, 94, 97, 99, 99, 100, 101, 101, 102, 103, 103, 105, 116, 119, 123, 131, 131, 134, 141, 141, 200, 200, 200, 204, 219, 224, 231, 237, 237, 239, 239, 241, 245, 261, 263, 263, 275, 277, 281, 281, 311, 315, 325, 325, 336, 336, 341, 342, 343, 347, 350, 350, 410, 413, 414, 414, 478, 478, 495, 495, 538, 538, 547, 552, 608, 608, 613, 626], "ζ = 1/2": [54, 54, 59, 59, 74, 74, 78, 78, 84, 84, 92, 92, 97, 97, 98, 98, 101, 101, 102, 102, 103, 103, 114, 114, 128, 128, 133, 133, 140, 140, 201, 201, 201, 201, 224, 224, 234, 234, 237, 237, 238, 238, 254, 254, 263, 263, 275, 275, 281, 281, 313, 313, 325, 325, 336, 336, 341, 341, 345, 345, 350, 350, 411, 411, 414, 414, 478, 478, 495, 495, 538, 538, 550, 550, 607, 607, 620, 620]}}, "density_of_states": {"bin_width_cm-1": 40, "percent_of_modes": [1, 9, 20, 9, 2, 12, 8, 5, 13, 0, 5, 3, 2, 5, 0, 5]}, "mean_frequency_cm-1": 256, "mean_frequency_by_element_cm-1": {"Zn": 141, "P": 407, "S": 261}, "debye_temperature_of_the_mean_frequency_K": 491, "widest_gap_cm-1": 51, "branch_groups": [{"branches": 30, "range_cm-1": [0, 141], "kinetic_energy_percent": {"S": 48, "Zn": 45}}, {"branches": 16, "range_cm-1": [188, 263], "kinetic_energy_percent": {"S": 72, "Zn": 15, "P": 13}}, {"branches": 4, "range_cm-1": [272, 287], "kinetic_energy_percent": {"S": 82, "Zn": 17}}, {"branches": 12, "range_cm-1": [305, 360], "kinetic_energy_percent": {"S": 87, "Zn": 11}}, {"branches": 4, "range_cm-1": [410, 415], "kinetic_energy_percent": {"S": 96}}, {"branches": 4, "range_cm-1": [466, 495], "kinetic_energy_percent": {"P": 61, "S": 38}}, {"branches": 4, "range_cm-1": [534, 560], "kinetic_energy_percent": {"P": 60, "S": 39}}, {"branches": 4, "range_cm-1": [605, 629], "kinetic_energy_percent": {"P": 63, "S": 37}}], "zero_point_energy_meV_per_atom": 47.6, "vibrational_free_energy_meV_per_atom": {"50 K": 47, "100 K": 44, "200 K": 29, "298 K": 6, "600 K": -107, "1000 K": -314}, "vibrational_entropy_J_per_K_mol_atoms": {"50 K": 2.9, "100 K": 8.7, "200 K": 19.2, "298 K": 27.2, "600 K": 43.2, "1000 K": 55.6}, "isochoric_heat_capacity_J_per_K_mol_atoms": {"50 K": 5.6, "100 K": 11.7, "200 K": 18.5, "298 K": 21.4, "600 K": 23.9, "1000 K": 24.6}, "isochoric_specific_heat_at_298_K_J_per_g_K": 0.54, "mean_on_site_force_constant_N_per_m": {"Zn": 104, "P": 369, "S": 166}, "rms_displacement_along_one_axis_at_298_K_Å": {"Zn": 0.114, "P": 0.093, "S": 0.111}, "rms_displacement_along_one_axis_at_0_K_Å": {"Zn": 0.049, "P": 0.047, "S": 0.055}, "rms_displacement_by_axis_at_298_K_Å": {"Zn": {"c": 0.12, "perpendicular to c": 0.111}, "P": {"c": 0.093, "perpendicular to c": 0.094}, "S": {"c": 0.121, "perpendicular to c": 0.105}}}, "structure": {"cell": {"a": 7.833, "c": 9.096}, "sites": [["Zn", "2a", 0, 0, 0], ["Zn", "4h", 0, 0.5, 0.0154], ["P", "4f", 0.2423, 0.2577, 0.25], ["S", "8i", 0.0235, 0.7485, 0.8622], ["S", "8i", 0.0312, 0.237, 0.3749]], "relaxed_in": "r²SCAN", "starting_structure": "a measured one from the Crystallography Open Database"}, "ground_state": {"method": "r²SCAN", "program": "dft", "energy_above_hull_meV_per_atom": 0, "magnetic_order": "none"}, "notes_on_the_results": {"notes": ["The zone's boundary is listed only where a wave doubles the cell. The softest mode there has 46% of its kinetic energy on S and 44% on Zn. Zn moves furthest."]}, "run_times": {"this_property": ["r²SCAN single point (26 atoms, 32 k-points): 43 s on 4 vCPUs (AMD EPYC).", "r²SCAN single point, 94 runs: from 11 s (26 atoms, 32 k-points) to 59 s (52 atoms, 16 k-points) on 16 vCPUs, summing to 37 min.", "r²SCAN DFPT permittivity and Born charges with their ground state (26 atoms, 36 k-points, further k-points of its own for the field's response): 21 s on 16 vCPUs (AMD EPYC).", "phonopy, phonon spectrum and thermal properties from given force constants (26 atoms): 5 s on 4 vCPUs (Intel Xeon).", "phonopy, phonon density of states from given force constants (26 atoms): 1 s on 4 vCPUs (Intel Xeon).", "phonopy, phonon dispersion from given force constants (26 atoms): 2 s on 4 vCPUs (Intel Xeon).", "Together these used 10 vCPU-hours."]}}